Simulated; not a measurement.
{"formula": "NbRhS4", "space_group": "Pmn2_1", "property": "spin–orbit splittings at the band edges", "method": {"name": "r²SCAN with spin–orbit coupling", "program": "dft", "known_error": "In our tests on 11 semiconductors with no atom heavier than tellurium, r²SCAN's split-off energies were typically 5% under the measured ones (in Carrier and Wei, arXiv:cond-mat/0403409), while its gaps are usually too narrow, and its spin splittings have had only one test against measurement (Sakano et al., arXiv:1205.3005)."}, "notes": ["The bands, and so the gap, were made self-consistent with spin–orbit coupling, with no atom moved.", "Coordinates of k are in the reciprocal axes of the conventional cell."], "caution": "The crystal's structure or ground state is in some doubt; see the notes after the results.", "structure": {"cell": {"a": 3.452, "b": 11.388, "c": 11.723}, "sites": [["Rh", "2a", 0, 0.0341, 0], ["Rh", "2a", 0, 0.2375, 0.4973], ["Nb", "2a", 0, 0.5522, 1.0007], ["Nb", "2a", 0, 0.7554, 0.4984], ["S", "2a", 0, 0.0577, 0.3948], ["S", "2a", 0, 0.1884, 0.862], ["S", "2a", 0, 0.3515, 0.1119], ["S", "2a", 0, 0.3905, 0.6369], ["S", "2a", 0, 0.5546, 0.3885], ["S", "2a", 0, 0.7017, 0.8659], ["S", "2a", 0, 0.8545, 0.1019], ["S", "2a", 0, 0.9065, 0.632]], "relaxed_in": "r²SCAN+rVV10", "starting_structure": "a guess, made by putting other elements into another crystal's structure, and relaxing or resizing it with learned potentials"}, "values": {"r²SCAN_gap_without_the_coupling_eV": 0.37, "r²SCAN_gap_with_the_coupling_eV": 0.37, "valence_top_at": "near k = (0.08, 0.5, 0)", "conduction_bottom_at": "Γ", "valence_spin_splitting_meV": 7, "conduction_spin_splitting_meV": 0, "conduction_spin_splitting_coefficient_α_eV_Å": "under 0.05"}, "ground_state": {"method": "r²SCAN+rVV10", "program": "dft", "energy_above_hull_meV_per_atom": 0, "magnetic_order": "none"}, "notes_on_the_results": {"notes": ["Without the coupling, neither edge is a threefold level that lies clear of the other bands, so no split-off energy is given.", "Spins at the valence edge: the band's two branches lie 6.9 meV apart. The edge lies 0.152 Å⁻¹ from the zone-boundary point k = (0, 0.5, 0), where time reversal makes them meet, and 79 meV higher than the band there. That is more than the splitting, so the edge has been moved by something else, and no linear coefficient describes it. Close to that point the band's branches part by 2αk, with α of 0.07 eV Å along [0 1 0], 0.05 along [1 0 0], and next to nothing at right angles to both, which doesn't count as the edge's.", "Spins at the conduction edge: the band's two branches lie within 1 meV of each other. Near Γ they have no splitting that is linear in k, or one with a coefficient under 0.05 eV Å. The fit gives about 0.021, which is too small to be resolved here.", "The remaining notes are on the crystal's structure and ground state.", "In r²SCAN+rVV10, a gap as narrow as this crystal's is often half the real one, or less."]}, "run_times": {"this_property": ["r²SCAN single point (24 atoms, 24 k-points): 25 s on 4 vCPUs (AMD EPYC).", "r²SCAN single point (24 atoms, 96 k-points): 18 s on 16 vCPUs (AMD EPYC).", "r²SCAN single point with band energies, 3 runs (24 atoms, 48 k-points): from 16 s (bands at 21 k-points) to 28 s (bands at 62 k-points) on 16 vCPUs (AMD EPYC), summing to 61 s.", "r²SCAN+SOC single point with band energies (24 atoms, 32 k-points, with a search for the band edges over many further k-points): 2.4 min on 16 vCPUs (AMD EPYC).", "Together these used 61 vCPU-minutes."]}}